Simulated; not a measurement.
{"formula": "Sr2SiO4", "space_group": "P2_1/c", "property": "point defect", "of": {"defect": "Fe on Sr's site", "site": ["Sr", "4e", 0.3135, 0.1579, 0.0767]}, "method": {"name": "HSE06 supercell at one k-point, with the atoms relaxed from where r²SCAN left them after a search in PBEsol, and corrected for its size, with r²SCAN's changes of energy in a larger supercell of 252 atoms", "program": "VASP 6.6.1, with our DFT code for the band gap and the permittivities, and pydefect 0.10.1 for the correction", "known_error": "Twelve levels of V to Ni in five semiconductors, none an oxide or halide, lay 0.2 eV too near the valence band on average and up to 0.75; those tests had no larger supercell and no relaxation in the hybrid."}, "notes": ["An electron that might trap itself beside it wasn't sought. Only the nearest neighbours are listed, so longer bonds may be left out. An element's sites are numbered in the order in which the structure lists them.", "The remaining notes are on the crystal's structure and ground state.", "The gap in r²SCAN is typically 20 to 30% too narrow, by our tests."], "caution": "Some of these results are doubtful; see the notes after them.", "values": {"host_band_gap_eV": 6.34, "stable_charges": [2, 1, 0, -1, -2], "transition_levels": [{"charges": "+2/+1", "above_valence_band_eV": 0.34, "below_conduction_band_eV": 6.0}, {"charges": "+1/0", "above_valence_band_eV": 1.75, "below_conduction_band_eV": 4.59}, {"charges": "0/-1", "above_valence_band_eV": 4.45, "below_conduction_band_eV": 1.89}, {"charges": "-1/-2", "above_valence_band_eV": 5.92, "below_conduction_band_eV": 0.42}], "capture_of_a_carrier": {"charge_before": -1, "captures": "hole", "zero_phonon_line_eV": 4.45, "relaxation_energy_eV": 1.39, "mean_phonon_energy_meV": 56, "huang_rhys_factor": null, "classical_barrier_to_nonradiative_capture_eV": 1.69, "emission_peak_if_radiative_eV": 3.06, "emission_width_at_300_K_eV": 0.74}}, "structure": {"cell": {"a": 5.672, "b": 7.089, "c": 11.007, "beta": 117.84}, "sites": [["Sr", "4e", 0.0296, 0.0004, 0.3026], ["Sr", "4e", 0.3135, 0.1579, 0.0767], ["Si", "4e", 0.3394, 0.7212, 0.0812], ["O", "4e", 0.155, 0.6773, 0.6411], ["O", "4e", 0.2428, 0.6817, 0.4291], ["O", "4e", 0.2908, 0.0042, 0.5699], ["O", "4e", 0.3459, 0.2307, 0.8222]], "relaxed_in": "r²SCAN", "starting_structure": "a calculated one from the Materials Project"}, "ground_state": {"method": "r²SCAN", "program": "our DFT code", "energy_above_hull_meV_per_atom": 0, "magnetic_order": "none"}, "notes_on_the_results": {"notes": ["Charges from +2 to −4 were calculated, in a supercell of 112 atoms whose images lie 12.1 Å apart. There, at one mean-value k-point, away from Γ, VASP relaxed 197 defect structures with PBEsol, and then, with r²SCAN, the best at each charge that the defect held. A relaxation stops, often at its first step in the second functional, once it is predicted to gain under 4 meV more in the first or 8 meV in the second, and that gain is counted. One that runs out of steps may have up to 50 meV left. The size correction (after Kumagai and Oba) uses a static permittivity of 9.8 to 14.8 by axis. Each of two sites of Sr had its own search through the charges. The numbers here are for the site Sr2, on which the defect costs least in r²SCAN, to within 0.1 eV, in mid-gap.", "VASP then relaxed the perfect cell and seven of the defect's structures in HSE06, on the same lattice. The perfect cell's atoms moved by up to 0.02 Å, which gained 0.04 eV, and the defect's structures were given the same moves beforehand. The valence-band top is the perfect cell's highest level, moved by r²SCAN's step from its k-point to the true top, and the gap of 6.3 eV is HSE06's by our DFT code.", "With r²SCAN, VASP also relaxed the states that are stable or nearly so in a larger supercell, of 252 atoms whose images lie 15.3 Å apart, and corrected them likewise. That changed their energies by −0.06 eV at +2, 0.00 eV at +1, +0.01 eV at 0, +0.02 eV at −1, +0.02 eV at −2 and +0.06 eV at −3. HSE06 wasn't run in that cell, and its energies at those charges are given the same changes.", "As the Fermi level rises through the gap, the defect's charge goes from +2 to +1, then 0, then −1, then −2. (+2/+1) lies 0.34 eV above the valence-band top and 6.00 eV below the conduction-band bottom. (+1/0) lies 1.75 eV above the valence-band top and 4.59 eV below the conduction-band bottom. (0/−1) lies 4.45 eV above the valence-band top and 1.89 eV below the conduction-band bottom. (−1/−2) lies 5.92 eV above the valence-band top and 0.42 eV below the conduction-band bottom.", "Counting from the valence-band top, the study from r²SCAN's energies, in the same gap, has (+2/+1) at 1.01 eV; (+1/0) at 2.10 eV; (0/−1) at 4.19 eV; (−1/−2) at 5.88 eV.", "At a charge of 0, with four unpaired electrons and 95% of the atoms' spin on one Fe, it has 5 O at 2.01 to 2.91 Å, where Sr had 6 O at 2.39 to 2.83 Å (of which 2 O are now 3.55 Å away), and lies 0.8 Å off the site. At a charge of −1, with three unpaired electrons and 97% of the atoms' spin on one Fe, it has 2 O at 1.88 to 1.93 Å, where Sr had 6 O at 2.39 to 2.83 Å (of which 4 O are now 3.09 to 4.12 Å away), and lies 1.3 Å off the site. At a charge of +1, with five unpaired electrons and 87% of the atoms' spin on one Fe, it has 5 O at 1.96 to 2.09 Å, where Sr had 6 O at 2.39 to 2.83 Å (of which 2 O are now 3.62 to 3.77 Å away), and lies 0.9 Å off the site. At a charge of −2, with four unpaired electrons and 94% of the atoms' spin on one Fe, it has 2 O at 2.00 to 2.25 Å, where Sr had 6 O at 2.39 to 2.83 Å (of which 4 O are now 3.04 to 3.76 Å away), and lies 0.8 Å off the site. At a charge of +2, with four unpaired electrons and 88% of the atoms' spin on one Fe, it has 5 O at 1.76 to 2.09 Å, where Sr had 6 O at 2.39 to 2.83 Å (of which 1 O is now 3.55 Å away), and lies 0.6 Å off the site, and 2 O atoms have moved 1.5 to 1.7 Å towards the defect's site.", "The defect's own relaxation in HSE06 gained 0.02 eV at +2, 0.03 eV at +1, 0.02 eV at 0, 0.03 eV at −1, 0.02 eV at −2, 0.06 eV at −3 and 0.05 eV at −4.", "At a charge of −1 the defect can capture a hole from the valence-band top, which frees 4.45 eV. The atoms then move, by 11.3 amu^½ Å in mass-weighted distance, and give 1.39 eV to phonons, so the emission peaks at 3.06 eV. Of that relaxation, 0.42 eV is the correction for the cell's size, mostly for the ions' polarisation beyond it. The motion and its forces are only those within the cell. By the forces that set off that motion, the phonons' mean energy is 56 meV, and so the Huang–Rhys factor is 25. That makes the band 0.66 eV wide at half its height in the cold, and 0.74 eV at 300 K. The two states' parabolas cross 1.7 eV up, which is the classical barrier to capture without light. Any error in HSE06's gap passes into these energies. Stiff modes rule the phonons' mean energy, and far softer ones the atoms' motion, so that Huang–Rhys factor can't be trusted. This isn't the light of a transition within Fe's own d or f shells, which wasn't calculated. In our one test, HSE06 put the emission of C in GaN 0.6 eV too low.", "At a charge of +2 and −2 at least one starting structure didn't settle, or rearranged the whole cell, and is left out. Where Fe has a partly filled d or f shell, its levels are less sure, since its starting structures and spins come from semilocal functionals, and a hybrid too can misplace such a shell.", "The levels on the other site are only for information, and are from r²SCAN's energies in the first supercell, counted from HSE06's valence-band top. On Sr1 it costs 0.22 eV more in mid-gap, and has (+2/+1) at 0.05 eV; (+1/0) at 2.39 eV; (0/−1) at 5.00 eV; (−1/−3) at 5.83 eV.", "In r²SCAN another spin lay about as low at a charge of −2. The hybrid may not have been run with that spin, so such a charge may be more stable than it seems here.", "In the study in r²SCAN, the last hole at a charge of +2 is bound hardly more deeply, if at all, than one that traps itself in the perfect crystal, which gains 1.06 eV with its self-interaction avoided. So it may belong or pass to the host, and that charge may not be stable. HSE06 often makes so wide a gap too narrow, by a few tenths of an eV or, in the widest, by over 2 eV, so levels may lie further from one edge or both than is given, and one just inside the true gap may be missed."]}, "run_times": {"this_property": ["Our DFT code, r²SCAN single point (28 atoms, 24 k-points): 17 s on 4 vCPUs (AMD EPYC).", "Our DFT code, HSE06 single point with band energies (28 atoms, 18 k-points, bands at 6 k-points): 2.5 min on 16 vCPUs (AMD EPYC).", "Our DFT code, r²SCAN single point with band energies (28 atoms, 48 k-points, bands at 4 k-points): 12 s on 16 vCPUs (AMD EPYC).", "Our DFT code, r²SCAN DFPT Γ-point phonons, permittivity and Born charges with their ground state (28 atoms, 24 k-points, further k-points of its own for the field's response): 69 s on 16 vCPUs (AMD EPYC).", "pydefect, finite-size charge corrections, 210 runs: 2 to 5 s each on 4 vCPUs, summing to 8.6 min.", "Its runs, timed or not, include those on the perfect crystal, and the semilocal search for the defect's structures."]}}